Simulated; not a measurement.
{"formula": "FeCl3", "space_group": "P312", "property": "phonon spectrum", "method": {"name": "harmonic phonons by finite displacements in r²SCAN+U+rVV10", "program": "The DFT code for the forces and phonopy 4.13 for the interpolation, with our own scripts for the force constants and sums", "known_error": "In our tests of r²SCAN on magnetic insulators, mostly with a U, the highest optical frequency at Γ, without any longitudinal shift, was typically 1% from the measured one and at worst 35% (17 crystals), and the entropy, which lacks the spins' part, up to 22% too low (4)."}, "notes": ["The force constants are from frozen waves at 4 distinct wavevectors, on a superlattice that is at least 12 Å across.", "The LO–TO splitting is from Born charges and ε∞ found by perturbation theory with PBEsol+U, on the crystal as relaxed in PBEsol+U, with a U of 3.5 eV on Fe, so the longitudinal modes and the highest frequency are less sure than the rest.", "The sums over the modes are given whether or not the crystal survives to each temperature, and leave out anharmonicity, thermal expansion and the spins' part.", "An instability between the calculated wavevectors could be missed, as could a weak one to a uniform strain.", "The Debye temperature is that of a Debye spectrum with the same mean frequency, and can lie far from the usual one, which rests on the sound waves.", "The dispersion's lines are in the reciprocal axes of the conventional cell, and run from Γ up to the wave that doubles the primitive cell. A point with * is interpolated, which is least sure for the lowest branches, and can make a real mode imaginary. At ζ = 0 the longitudinal modes have their shift for that direction.", "The remaining notes are on the crystal's structure and ground state.", "In our tests on five chlorides and bromides, the gap in r²SCAN with a U was up to 1.5 eV too narrow.", "r²SCAN+U+rVV10 can choose the wrong magnetic order, or give one to a crystal that really has none."], "caution": "Some of these results are doubtful; see the notes after them.", "structure": {"cell": {"a": 6.067, "c": 17.413}, "sites": [["Fe", "1a", 0, 0, 0], ["Fe", "1c", "1/3", "2/3", 0], ["Fe", "2g", 0, 0, 0.3324], ["Fe", "2i", "2/3", "1/3", 0.3326], ["Cl", "6l", 0.0219, 0.3336, 0.0785], ["Cl", "6l", 0.3331, 0.0199, 0.4107], ["Cl", "6l", 0.3337, 0.0225, 0.7462]], "relaxed_in": "r²SCAN+U+rVV10 (U = 2.5 eV on Fe)", "starting_structure": "a calculated one from the Open Quantum Materials Database"}, "values": {"has_imaginary_modes": null, "highest_frequency_cm-1": 346, "optical_frequencies_at_gamma_cm-1": [20, 20, 23, 23, 49, 50, 99, 99, 102, 102, 105, 106, 106, 107, 107, 114, 116, 118, 140, 140, 142, 142, 144, 144, 146, 146, 149, 172, 172, 172, 172, 172, 172, 192, 192, 192, 192, 193, 193, 215, 215, 216, 216, 217, 217, 242, 242, 245, 245, 245, 245, 251, 252, 253, 281, 281, 285, 289, 290, 290, 309, 309, 309, 309, 310, 310, 323, 346, 346], "frequencies_at_zone_boundary_cm-1": {"A": [11, 11, 13, 13, 25, 25, 27, 28, 57, 98, 98, 102, 102, 105, 105, 106, 107, 107, 114, 115, 118, 140, 140, 142, 142, 143, 145, 146, 146, 149, 172, 172, 172, 172, 172, 172, 191, 191, 193, 193, 193, 193, 215, 215, 216, 216, 217, 217, 243, 243, 244, 244, 246, 246, 251, 252, 253, 279, 283, 284, 289, 290, 290, 309, 309, 309, 309, 310, 310, 345, 345, 346], "M": [47, 50, 54, 61, 66, 68, 71, 72, 73, 105, 105, 108, 108, 111, 112, 113, 114, 116, 121, 122, 122, 122, 124, 124, 130, 130, 131, 135, 136, 141, 166, 168, 168, 170, 171, 171, 192, 193, 194, 195, 196, 197, 225, 227, 228, 230, 231, 232, 232, 232, 233, 271, 273, 273, 278, 279, 281, 283, 285, 286, 287, 288, 291, 294, 300, 301, 318, 320, 321, 322, 324, 326], "L": [47, 50, 54, 62, 64, 68, 70, 73, 74, 104, 106, 108, 108, 111, 112, 113, 115, 116, 122, 122, 122, 123, 123, 124, 129, 131, 131, 134, 138, 140, 166, 167, 170, 170, 171, 171, 192, 193, 194, 195, 196, 197, 225, 227, 228, 230, 230, 231, 232, 232, 233, 271, 273, 274, 276, 280, 280, 283, 286, 286, 287, 288, 289, 295, 298, 302, 317, 319, 323, 323, 324, 325]}, "dispersion_cm-1": {"(ζ, 0, 0)": {"ζ = 0": [0, 0, 0, 20, 20, 23, 23, 49, 50, 99, 99, 102, 102, 105, 106, 106, 107, 107, 114, 116, 117, 140, 141, 143, 144, 144, 146, 146, 149, 158, 172, 172, 172, 172, 172, 172, 192, 192, 192, 192, 193, 193, 215, 215, 216, 217, 217, 225, 242, 243, 245, 245, 245, 251, 252, 253, 281, 281, 285, 289, 289, 290, 309, 309, 309, 309, 310, 310, 317, 323, 346, 346], "ζ = 1/4*": [26, 35, 40, 42, 51, 52, 70, 73, 74, 93, 93, 95, 103, 103, 104, 105, 106, 110, 114, 115, 116, 133, 134, 137, 140, 141, 144, 154, 155, 157, 163, 165, 166, 169, 170, 170, 191, 192, 193, 200, 203, 203, 213, 214, 215, 226, 227, 228, 240, 243, 243, 259, 260, 261, 269, 271, 281, 282, 283, 289, 289, 290, 297, 306, 310, 311, 314, 315, 319, 324, 328, 329], "ζ = 1/2": [47, 50, 54, 61, 66, 68, 71, 72, 73, 105, 105, 108, 108, 111, 112, 113, 114, 116, 121, 122, 122, 122, 124, 124, 130, 130, 131, 135, 136, 141, 166, 168, 168, 170, 171, 171, 192, 193, 194, 195, 196, 197, 225, 227, 228, 230, 231, 232, 232, 232, 233, 271, 273, 273, 278, 279, 281, 283, 285, 286, 287, 288, 291, 294, 300, 301, 318, 320, 321, 322, 324, 326]}, "(ζ, ζ, 0)": {"ζ = 0": [0, 0, 0, 20, 20, 23, 23, 49, 50, 99, 99, 102, 102, 105, 106, 106, 107, 107, 114, 116, 117, 140, 141, 143, 144, 144, 146, 146, 149, 158, 172, 172, 172, 172, 172, 172, 192, 192, 192, 192, 193, 193, 215, 215, 216, 217, 217, 225, 242, 243, 245, 245, 245, 251, 252, 253, 281, 281, 285, 289, 289, 290, 309, 309, 309, 309, 310, 310, 317, 323, 346, 346], "ζ = 1/3*": [64, 67, 70, 71, 74, 74, 88, 90, 90, 93, 95, 96, 97, 98, 98, 99, 100, 104, 116, 116, 117, 117, 120, 120, 146, 146, 146, 149, 150, 151, 152, 153, 154, 170, 171, 173, 177, 178, 178, 222, 222, 223, 224, 224, 226, 227, 230, 230, 239, 240, 241, 268, 269, 271, 272, 272, 274, 283, 283, 284, 285, 285, 286, 299, 302, 305, 309, 310, 311, 329, 332, 334], "ζ = 1/2": [47, 50, 54, 61, 66, 68, 71, 72, 73, 105, 105, 108, 108, 111, 112, 113, 114, 116, 121, 122, 122, 122, 124, 124, 130, 130, 131, 135, 136, 141, 166, 168, 168, 170, 171, 171, 192, 193, 194, 195, 196, 197, 225, 227, 228, 230, 231, 232, 232, 232, 233, 271, 273, 273, 278, 279, 281, 283, 285, 286, 287, 288, 291, 294, 300, 301, 318, 320, 321, 322, 324, 326]}, "(0, 0, ζ)": {"ζ = 0": [0, 0, 0, 20, 20, 23, 23, 49, 50, 99, 99, 102, 102, 105, 106, 106, 107, 107, 114, 116, 117, 140, 140, 143, 143, 144, 144, 146, 146, 149, 172, 172, 172, 172, 172, 172, 192, 192, 192, 192, 193, 193, 215, 215, 216, 216, 217, 217, 242, 242, 245, 245, 245, 245, 251, 252, 253, 281, 281, 285, 289, 289, 290, 309, 309, 309, 309, 310, 310, 339, 346, 346], "ζ = 1/4*": [6, 6, 14, 17, 17, 24, 24, 40, 55, 98, 98, 102, 102, 105, 105, 106, 107, 107, 114, 116, 118, 140, 140, 142, 142, 143, 145, 146, 146, 149, 172, 172, 172, 172, 172, 172, 191, 191, 193, 193, 193, 193, 215, 215, 216, 216, 217, 217, 243, 243, 244, 244, 246, 246, 251, 252, 253, 280, 282, 284, 289, 290, 290, 309, 309, 309, 309, 310, 310, 341, 346, 346], "ζ = 1/2": [11, 11, 13, 13, 25, 25, 27, 28, 57, 98, 98, 102, 102, 105, 105, 106, 107, 107, 114, 115, 118, 140, 140, 142, 142, 143, 145, 146, 146, 149, 172, 172, 172, 172, 172, 172, 191, 191, 193, 193, 193, 193, 215, 215, 216, 216, 217, 217, 243, 243, 244, 244, 246, 246, 251, 252, 253, 279, 283, 284, 289, 290, 290, 309, 309, 309, 309, 310, 310, 345, 345, 346]}}, "density_of_states": {"bin_width_cm-1": 20, "percent_of_modes": [0, 2, 5, 4, 6, 13, 7, 6, 8, 5, 6, 9, 3, 6, 10, 8, 4, 0]}, "mean_frequency_cm-1": 187, "mean_frequency_by_element_cm-1": {"Fe": 187, "Cl": 187}, "debye_temperature_of_the_mean_frequency_K": 359, "widest_gap_cm-1": 0, "zero_point_energy_meV_per_atom": 34.8, "vibrational_free_energy_meV_per_atom": {"50 K": 34, "100 K": 31, "200 K": 13, "298 K": -15, "600 K": -143, "1000 K": -373}, "vibrational_entropy_J_per_K_mol_atoms": {"50 K": 3.4, "100 K": 10.4, "200 K": 22.9, "298 K": 31.8, "600 K": 48.5, "1000 K": 61.1}, "isochoric_heat_capacity_J_per_K_mol_atoms": {"50 K": 6.4, "100 K": 14.4, "200 K": 21.1, "298 K": 23.0, "600 K": 24.4, "1000 K": 24.8}, "isochoric_specific_heat_at_298_K_J_per_g_K": 0.568, "mean_on_site_force_constant_N_per_m": {"Fe": 146, "Cl": 87}, "rms_displacement_along_one_axis_at_298_K_Å": null, "rms_displacement_along_one_axis_at_0_K_Å": null, "rms_displacement_by_axis_at_298_K_Å": null}, "measured": ["Measured on FeCl3 (R-3): Debye temperature 225 K (effective value, from Fe-57 recoil-free fraction, Mössbauer Debye-Waller factor).", "Measured on FeCl3 (R-3): heat capacity 96.7 J/(mol K) (298 K).", "Measured on FeCl3 (R-3): heat capacity 96.65 J/(mol K) (298 K).", "Measured on FeCl3 (R-3): standard entropy 142.3 J/(mol K) (298.15 K, evaluated compilation).", "Measured on FeCl3 (R-3): standard entropy 37 J/(K·mol of atoms) (298 K).", "Measured on FeCl3 (R-3): standard entropy 35.58 J/(K·mol of atoms) (298.15 K)."], "ground_state": {"method": "r²SCAN+U+rVV10", "program": "dft", "energy_above_hull_meV_per_atom": 0, "magnetic_order": "antiferromagnetic"}, "notes_on_the_results": {"notes": ["The mode of 11 cm⁻¹ at A is within the calculation's noise of zero, and so might be imaginary.", "The optical frequencies at Γ are without the shift of the longitudinal modes, which takes none above the highest.", "The zone's boundary is listed only where a wave doubles the cell. The softest mode there has 65% of its kinetic energy on Cl and 35% on Fe, and moves the atoms mostly perpendicular to c.", "The spectrum has no gap wider than 6 cm⁻¹.", "A mode at Γ or on the zone's boundary is too soft, beside the calculation's noise, to be sure of its frequency or that it's real, so the displacements are unsettled and may be far off, and the sums at 50 to 200 K are less sure than the rest.", "The forces are those of its calculated antiferromagnetic order at 0 K."]}, "run_times": {"this_property": ["r²SCAN+U+rVV10 single point, 114 runs (spin-polarised): from 41 s (48 atoms, 36 k-points) to 6.5 min (96 atoms, 18 k-points) on 16 vCPUs, summing to 6.1 h.", "PBEsol+U single point (48 atoms, 16 k-points, spin-polarised): 14 s on 16 vCPUs (Intel Xeon).", "PBEsol+U relaxation, 3 runs (48 atoms, spin-polarised): from 42 s (16 k-points, 2 steps) to 67 s (36 k-points, 2 steps) on 16 vCPUs (Intel Xeon), summing to 2.8 min.", "PBEsol+U single point with band energies, 2 runs (48 atoms, 36 k-points, spin-polarised): 43 s (bands at 14 k-points) and 1.7 min (bands at 27 k-points) on 16 vCPUs (Intel Xeon).", "PBEsol+U DFPT permittivity and Born charges with their ground state (48 atoms, 25 k-points, further k-points of its own for the field's response, spin-polarised): 4.1 min on 16 vCPUs (Intel Xeon).", "phonopy, phonon spectrum and thermal properties from given force constants (24 atoms): 5 s on 4 vCPUs (AMD EPYC).", "phonopy, phonon density of states from given force constants (24 atoms): 4 s on 4 vCPUs (AMD EPYC).", "phonopy, phonon dispersion from given force constants (24 atoms): 3 s on 4 vCPUs (AMD EPYC).", "Together these used 100 vCPU-hours."]}}